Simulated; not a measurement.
{"material": "Ti₂Ga on InAlP₂(110)", "family": "metallic compounds on III–V and II–VI semiconductors", "design": {"semiconductor": "InAlP2", "face": "(110)", "contact": "Ti2Ga"}, "name": "Ti₂Ga on InAlP₂(110)", "semiconductor": "InAlP2", "semiconductor_face": "(110)", "contact": "Ti2Ga", "contact_structure": "relaxed from COD 1522382", "contact_space_group": "P6_3/mmc", "spin": "none, so any magnetic order is left out", "terminating_element": null, "segregated_element": null, "method": "Periodic cells of alternating semiconductor and contact, each with two interfaces and its own orientation of the contact, which takes the strain. The learned potential PET-MAD chose each cell's endings and arrangement. Our DFT code then relaxed all but the semiconductor's middle in r²SCAN (PAW, 480 eV). A barrier joins r²SCAN's Fermi level to the bulk's HSE06 band edges through the electrostatic potential in that middle, with spin–orbit coupling in the valence edge. It and the interface energy are means of the cell's two interfaces. The interface energy is against the bulk semiconductor and the strained contact, whose strain energy is the learned potential's, at the chemical potentials given, which are in the middle of any range that is left free, and against the pure element for any added atoms. That with no reservoir has each cell at the potentials that favour it least, of those that the two crystals allow with the difference between the two mixed elements held as given. A relaxation has settled once its forces are under 0.12 eV/Å and the next step promises under 0.03 eV, or once they are under 0.35 eV/Å and two steps have gained under 0.03 eV.", "check_against_measurements": {"summary": "This method failed its comparison with measurements on such contacts. Against 47 published barriers of cleanly laid contacts on III–V crystals, nearly all pure metals and two on an antimony-covered face, it was 0.30 eV off (root mean square), and 0.19 eV too low on average. The difference between two contacts on one crystal was 0.22 eV off, which is worse than the 0.17 eV of predicting none, though the difference between two semiconductors under one metal did beat that. These compounds, the ordered alloys and interface energies are unchecked. So these values are this method's, and aren't known to be a real contact's.", "properties": {}}, "notes": ["every interface is clean and at 0 K; the search lets the outer 3 to 4 Å of each crystal mix, which for a reactive metal can take up most or all of the contact, as that may be only 11 Å thick", "the search is short and can miss the lowest arrangement, and the barriers have no image lowering or band bending", "the k-mesh is shifted to leave out the zone's centre, so states at a band's very edge aren't sampled; a negative barrier means that the Fermi level lies in the band, and its size is rough", "VASP supplied the band edges' small steps from the k-mesh to the true extrema, and the spin–orbit shift", "the two mixed elements' chemical potentials differ as the energies of formation of InP and AlP do, or as nearly as the contact allows", "InAlP₂ is an ordered crystal, which stands for the alloy with equal parts"], "caution": "Some of these results are doubtful; see the notes after them.", "electron_barrier_eV": 0.8, "hole_barrier_eV": 1.43, "hse06_band_gap_eV": 2.23, "interface_energy_J_per_m2": 0.08, "interface_energy_with_no_reservoir_J_per_m2": 0.48, "values_are": "means over the cells", "cells_without_a_result": 0, "barrier_standard_error_eV": 0.17, "barrier_standard_error_is": "from these cells' scatter", "chemical_potentials_against_the_elements_eV": {"In": -0.36, "Al": -1.1, "P": -0.36, "Ti": -0.35, "Ga": -0.69}, "cells": [{"contact_face": "(0001)", "contact_strains_percent": [2.9, 1.1], "area_angstrom2": 91.3, "formula": "Al24Ga25In24P55Ti55", "electron_barrier_eV": 0.63, "hole_barrier_eV": 1.6, "interface_energy_J_per_m2": 0.02, "k_mesh": [4, 2, 1], "largest_force_eV_per_angstrom": 0.117, "relaxation_settled": true, "thickest_mixed_layer_angstrom": 2.1, "contact_atoms": 80, "contact_atoms_over_3.6_angstrom_from_the_semiconductors": 43, "structure_from_the_learned_potential": {"lattice_angstrom": [[-8.024, 0.0, 0.0], [-4.012, -11.384, 0.0], [3.76, 4.353, 39.413]], "species": ["Ti", "Ti", "Ti", "Ti", "Ti", "P", "Ga", "Ga", "Ga", "Ti", "Ti", "Ti", "Ga", "Ti", "Ga", "P", "Ti", "Ti", "Ti", "Ti", "Ti", "P", "P", "P", "P", "In", "In", "P", "P", "P", "Al", "Al", "Al", "Al", "P", "In", "In", "In", "In", "P", "P", "P", "P", "Al", "P", "Al", "P", "Al", "P", "Al", "P", "In", "In", "In", "In", "P", "P", "P", "P", "Al", "P", "Al", "P", "Al", "P", "Al", "P", "In", "In", "In", "In", "P", "P", "P", "P", "Al", "P", "Al", "P", "Al", "P", "Al", "P", "In", "In", "In", "In", "P", "P", "P", "P", "Al", "P", "Al", "P", "Al", "P", "Al", "P", "P", "P", "P", "P", "In", "In", "In", "In", "Al", "Al", "Al", "P", "Al", "P", "P", "P", "In", "P", "Ti", "P", "Ti", "Ti", "In", "P", "Ti", "Ti", "Ti", "P", "P", "Ti", "Ga", "Ti", "Ti", "Ga", "Ga", "Ga", "Ga", "Ti", "Ti", "Ti", "Ti", "Ti", "Ti", "Ti", "Ti", "Ti", "Ti", "Ti", "Ti", "Ga", "Ga", "Ga", "Ga", "Ga", "Ti", "Ti", "Ti", "Ti", "Ti", "Ga", "Ga", "Ga", "Ga", "Ga", "Ti", "Ti", "Ti", "Ti", "Ti", "Ti", "Ti", "Ti", "Ti", "Ti", "Ti", "Ti", "Ti", "Ti", "Ti", "Ga", "Ga", "Ga", "Ga", "Ga"], "cartesian_positions_angstrom": [[-9.643, -10.065, -15.71], [-2.185, -0.604, -15.604], [-10.096, -5.516, -15.515], [-6.588, -8.072, -15.541], [-5.966, -3.223, -15.453], [-4.216, -4.824, -14.313], [-4.77, -0.993, -14.45], [-5.145, -9.904, -14.303], [-8.301, -3.71, -14.232], [-7.518, -0.72, -14.344], [-4.071, -7.334, -14.228], [-2.863, -2.842, -14.097], [-6.564, -5.797, -14.149], [-9.07, -7.785, -14.072], [-7.674, -10.029, -13.89], [-10.896, -9.572, -13.682], [-2.427, -5.536, -12.65], [-5.905, -2.936, -12.639], [-2.1, -0.271, -12.489], [-6.38, -8.271, -12.442], [-9.635, -11.08, -12.235], [-4.016, -1.625, -11.945], [-8.272, -6.752, -11.983], [-7.641, -1.164, -11.954], [-4.412, -6.995, -11.775], [-1.387, -2.979, -11.734], [-10.3, -8.276, -11.361], [-5.916, -10.001, -10.399], [-6.152, -4.174, -10.279], [-2.105, -4.565, -9.891], [-4.291, -5.576, -9.933], [-3.74, -0.134, -9.982], [-7.95, 0.065, -9.962], [-8.005, -5.639, -9.925], [-9.818, -10.238, -9.843], [-5.987, -8.654, -8.118], [-6.061, -2.874, -8.104], [-2.03, -2.843, -7.997], [-9.987, -8.448, -7.94], [-4.054, -6.999, -8.022], [-8.051, -1.288, -8.021], [-4.028, -1.333, -7.986], [-7.926, -7.016, -8.0], [-8.024, -5.692, -6.018], [-10.03, -10.09, -6.018], [-4.012, -5.692, -6.018], [-6.018, -10.09, -6.018], [-4.012, 0.0, -6.018], [-6.018, -4.398, -6.018], [-8.024, 0.0, -6.018], [-2.006, -4.398, -6.018], [-10.03, -8.538, -4.012], [-6.018, -8.538, -4.012], [-6.018, -2.846, -4.012], [-2.006, -2.846, -4.012], [-8.024, -6.986, -4.012], [-4.012, -6.986, -4.012], [-4.012, -1.294, -4.012], [-8.024, -1.294, -4.012], [-8.024, -5.692, -2.006], [-10.03, -10.09, -2.006], [-4.012, -5.692, -2.006], [-6.018, -10.09, -2.006], [-4.012, 0.0, -2.006], [-6.018, -4.398, -2.006], [-8.024, 0.0, -2.006], [-2.006, -4.398, -2.006], [-10.03, -8.538, 0.0], [-6.018, -8.538, 0.0], [-6.018, -2.846, 0.0], [-2.006, -2.846, 0.0], [-8.024, -6.986, 0.0], [-4.012, -6.986, 0.0], [-4.012, -1.294, 0.0], [-8.024, -1.294, 0.0], [-8.024, -5.692, 2.006], [-10.03, -10.09, 2.006], [-4.012, -5.692, 2.006], [-6.018, -10.09, 2.006], [-4.012, 0.0, 2.006], [-6.018, -4.398, 2.006], [-8.024, 0.0, 2.006], [-2.006, -4.398, 2.006], [-10.03, -8.538, 4.012], [-6.018, -8.538, 4.012], [-6.018, -2.846, 4.012], [-2.006, -2.846, 4.012], [-8.024, -6.986, 4.012], [-4.012, -6.986, 4.012], [-4.012, -1.294, 4.012], [-8.024, -1.294, 4.012], [-8.024, -5.692, 6.018], [-10.03, -10.09, 6.018], [-4.012, -5.692, 6.018], [-6.018, -10.09, 6.018], [-4.012, 0.0, 6.018], [-6.018, -4.398, 6.018], [-8.024, 0.0, 6.018], [-2.006, -4.398, 6.018], [-4.029, -7.098, 7.918], [-4.024, -1.395, 7.928], [-7.985, -1.255, 8.039], [-8.072, -6.964, 8.073], [-6.11, -8.532, 8.01], [-1.932, -2.881, 8.068], [-6.063, -2.91, 8.084], [-10.028, -8.607, 8.112], [-4.193, 0.002, 9.765], [-3.818, -5.794, 9.826], [-8.06, 0.116, 9.997], [-6.132, -10.069, 10.011], [-7.991, -5.821, 10.178], [-1.924, -4.388, 10.12], [-5.87, -4.526, 10.131], [-10.109, -9.839, 10.475], [-1.443, -1.606, 11.577], [-4.568, -1.262, 11.761], [-3.696, -3.606, 11.822], [-7.703, -7.526, 11.939], [-5.4, -8.663, 11.949], [-7.923, -10.076, 11.994], [-6.75, -2.897, 12.033], [-3.855, -6.558, 12.062], [-6.723, -0.09, 12.55], [-10.176, -8.268, 12.75], [-6.104, -5.662, 12.763], [-6.01, -10.573, 13.426], [-2.133, -3.211, 13.533], [-3.658, -1.088, 14.122], [-8.593, -6.193, 14.142], [-3.124, -5.336, 14.198], [-7.146, -8.423, 14.28], [-5.153, -3.526, 14.305], [-9.258, -10.198, 14.396], [-4.651, -7.496, 14.322], [-0.719, -1.074, 14.565], [-7.902, -3.673, 14.48], [-3.893, -9.92, 14.527], [-6.291, -1.104, 15.615], [-10.198, -7.888, 15.62], [-6.251, -5.722, 15.605], [-6.337, -10.454, 15.917], [-2.316, -3.195, 15.897], [-8.948, -5.637, 16.911], [-4.986, -3.403, 16.969], [-0.942, -1.115, 17.238], [-8.981, -10.231, 17.101], [-4.929, -8.014, 16.952], [-3.577, -5.662, 16.908], [-7.611, -3.382, 17.124], [-3.681, -1.134, 17.11], [-11.61, -10.257, 17.155], [-7.585, -7.973, 16.991], [-10.254, -7.945, 18.354], [-6.278, -5.7, 18.329], [-2.288, -3.378, 18.46], [-6.294, -1.112, 18.443], [-6.319, -10.27, 18.518], [-8.953, -5.671, 19.674], [-4.971, -3.418, 19.629], [-0.968, -1.124, 19.938], [-8.972, -10.224, 19.847], [-4.939, -7.956, 19.63], [-3.6, -5.685, 19.586], [-7.618, -3.387, 19.829], [-3.644, -1.139, 19.877], [-11.631, -10.228, 19.828], [-7.604, -7.956, 19.747], [-10.274, -7.921, 21.042], [-6.292, -5.691, 21.01], [-2.29, -3.426, 21.084], [-6.311, -1.072, 21.205], [-6.315, -10.291, 21.225], [-8.949, -5.647, 22.388], [-4.957, -3.388, 22.234], [-1.046, -1.253, 22.71], [-9.063, -10.071, 22.613], [-4.921, -8.02, 22.263], [-3.602, -5.712, 22.226], [-7.518, -3.407, 22.556], [-3.715, -1.055, 22.663], [-11.661, -10.28, 22.542], [-7.559, -7.91, 22.423]]}, "structure_relaxed_in_r2scan": {"lattice_angstrom": [[-8.024, 0.0, 0.0], [-4.012, -11.384, 0.0], [3.818, 4.35, 39.424]], "species": ["Ti", "Ti", "Ti", "Ti", "Ti", "P", "Ga", "Ga", "Ga", "Ti", "Ti", "Ti", "Ga", "Ti", "Ga", "P", "Ti", "Ti", "Ti", "Ti", "Ti", "P", "P", "P", "P", "In", "In", "P", "P", "P", "Al", "Al", "Al", "Al", "P", "In", "In", "In", "In", "P", "P", "P", "P", "Al", "P", "Al", "P", "Al", "P", "Al", "P", "In", "In", "In", "In", "P", "P", "P", "P", "Al", "P", "Al", "P", "Al", "P", "Al", "P", "In", "In", "In", "In", "P", "P", "P", "P", "Al", "P", "Al", "P", "Al", "P", "Al", "P", "In", "In", "In", "In", "P", "P", "P", "P", "Al", "P", "Al", "P", "Al", "P", "Al", "P", "P", "P", "P", "P", "In", "In", "In", "In", "Al", "Al", "Al", "P", "Al", "P", "P", "P", "In", "P", "Ti", "P", "Ti", "Ti", "In", "P", "Ti", "Ti", "Ti", "P", "P", "Ti", "Ga", "Ti", "Ti", "Ga", "Ga", "Ga", "Ga", "Ti", "Ti", "Ti", "Ti", "Ti", "Ti", "Ti", "Ti", "Ti", "Ti", "Ti", "Ti", "Ga", "Ga", "Ga", "Ga", "Ga", "Ti", "Ti", "Ti", "Ti", "Ti", "Ga", "Ga", "Ga", "Ga", "Ga", "Ti", "Ti", "Ti", "Ti", "Ti", "Ti", "Ti", "Ti", "Ti", "Ti", "Ti", "Ti", "Ti", "Ti", "Ti", "Ga", "Ga", "Ga", "Ga", "Ga"], "cartesian_positions_angstrom": [[-9.736, -10.062, -15.681], [-2.22, -0.673, -15.602], [-10.08, -5.556, -15.563], [-6.646, -8.076, -15.506], [-6.004, -3.235, -15.454], [-4.242, -4.854, -14.319], [-4.782, -0.986, -14.428], [-5.155, -9.924, -14.351], [-8.339, -3.706, -14.257], [-7.509, -0.656, -14.312], [-4.046, -7.371, -14.258], [-2.931, -2.85, -14.03], [-6.548, -5.797, -14.144], [-9.08, -7.798, -14.004], [-7.701, -10.055, -13.89], [-10.918, -9.578, -13.639], [-2.394, -5.539, -12.689], [-5.925, -2.974, -12.636], [-2.142, -0.322, -12.514], [-6.379, -8.278, -12.445], [-9.636, -11.111, -12.205], [-4.04, -1.671, -11.978], [-8.228, -6.739, -11.976], [-7.651, -1.164, -11.949], [-4.394, -6.976, -11.785], [-1.338, -3.01, -11.75], [-10.302, -8.272, -11.363], [-5.909, -9.962, -10.407], [-6.134, -4.197, -10.262], [-2.068, -4.543, -9.87], [-4.241, -5.571, -9.945], [-3.716, -0.125, -10.043], [-7.96, 0.074, -9.964], [-7.992, -5.649, -9.91], [-9.827, -10.233, -9.816], [-5.975, -8.654, -8.13], [-6.04, -2.86, -8.115], [-2.016, -2.827, -8.0], [-9.992, -8.443, -7.936], [-4.051, -6.992, -8.016], [-8.04, -1.277, -8.013], [-4.006, -1.306, -8.007], [-7.923, -7.025, -7.986], [-8.024, -5.692, -6.018], [-10.03, -10.09, -6.018], [-4.012, -5.692, -6.018], [-6.018, -10.09, -6.018], [-4.012, 0.0, -6.018], [-6.018, -4.398, -6.018], [-8.024, 0.0, -6.018], [-2.006, -4.398, -6.018], [-10.03, -8.538, -4.012], [-6.018, -8.538, -4.012], [-6.018, -2.846, -4.012], [-2.006, -2.846, -4.012], [-8.024, -6.986, -4.012], [-4.012, -6.986, -4.012], [-4.012, -1.294, -4.012], [-8.024, -1.294, -4.012], [-8.024, -5.692, -2.006], [-10.03, -10.09, -2.006], [-4.012, -5.692, -2.006], [-6.018, -10.09, -2.006], [-4.012, 0.0, -2.006], [-6.018, -4.398, -2.006], [-8.024, 0.0, -2.006], [-2.006, -4.398, -2.006], [-10.03, -8.538, 0.0], [-6.018, -8.538, 0.0], [-6.018, -2.846, 0.0], [-2.006, -2.846, 0.0], [-8.024, -6.986, 0.0], [-4.012, -6.986, 0.0], [-4.012, -1.294, 0.0], [-8.024, -1.294, 0.0], [-8.024, -5.692, 2.006], [-10.03, -10.09, 2.006], [-4.012, -5.692, 2.006], [-6.018, -10.09, 2.006], [-4.012, 0.0, 2.006], [-6.018, -4.398, 2.006], [-8.024, 0.0, 2.006], [-2.006, -4.398, 2.006], [-10.03, -8.538, 4.012], [-6.018, -8.538, 4.012], [-6.018, -2.846, 4.012], [-2.006, -2.846, 4.012], [-8.024, -6.986, 4.012], [-4.012, -6.986, 4.012], [-4.012, -1.294, 4.012], [-8.024, -1.294, 4.012], [-8.024, -5.692, 6.018], [-10.03, -10.09, 6.018], [-4.012, -5.692, 6.018], [-6.018, -10.09, 6.018], [-4.012, 0.0, 6.018], [-6.018, -4.398, 6.018], [-8.024, 0.0, 6.018], [-2.006, -4.398, 6.018], [-4.027, -7.09, 7.916], [-4.02, -1.394, 7.913], [-7.991, -1.253, 8.038], [-8.074, -6.96, 8.068], [-6.109, -8.516, 8.015], [-1.93, -2.89, 8.083], [-6.065, -2.9, 8.087], [-10.038, -8.601, 8.131], [-4.148, -0.003, 9.752], [-3.832, -5.775, 9.825], [-8.032, 0.13, 9.999], [-6.09, -10.066, 10.009], [-7.963, -5.826, 10.2], [-1.918, -4.422, 10.108], [-5.852, -4.499, 10.1], [-10.065, -9.816, 10.469], [-1.382, -1.691, 11.521], [-4.569, -1.212, 11.751], [-3.692, -3.513, 11.796], [-7.696, -7.542, 11.919], [-5.387, -8.678, 11.967], [-7.92, -10.092, 11.965], [-6.721, -2.899, 12.06], [-3.855, -6.602, 12.044], [-6.761, -0.061, 12.526], [-10.156, -8.292, 12.724], [-6.104, -5.684, 12.8], [-5.995, -10.602, 13.417], [-2.157, -3.178, 13.56], [-3.638, -1.068, 14.076], [-8.614, -6.17, 14.122], [-3.119, -5.362, 14.157], [-7.189, -8.398, 14.266], [-5.151, -3.529, 14.324], [-9.251, -10.188, 14.395], [-4.702, -7.491, 14.365], [-0.711, -1.071, 14.59], [-7.913, -3.669, 14.458], [-3.87, -9.895, 14.484], [-6.26, -1.108, 15.61], [-10.206, -7.9, 15.621], [-6.272, -5.716, 15.624], [-6.337, -10.424, 15.911], [-2.35, -3.202, 15.92], [-8.957, -5.649, 16.963], [-4.988, -3.383, 17.004], [-0.943, -1.109, 17.259], [-8.977, -10.233, 17.09], [-4.942, -7.994, 17.006], [-3.589, -5.664, 16.902], [-7.636, -3.392, 17.103], [-3.671, -1.117, 17.099], [-11.62, -10.237, 17.135], [-7.597, -7.967, 16.996], [-10.263, -7.957, 18.391], [-6.297, -5.691, 18.338], [-2.309, -3.388, 18.431], [-6.3, -1.119, 18.416], [-6.321, -10.237, 18.476], [-8.966, -5.686, 19.695], [-4.981, -3.403, 19.663], [-0.967, -1.124, 19.945], [-8.977, -10.224, 19.837], [-4.938, -7.947, 19.664], [-3.604, -5.676, 19.615], [-7.636, -3.394, 19.798], [-3.632, -1.128, 19.864], [-11.639, -10.238, 19.82], [-7.605, -7.963, 19.756], [-10.289, -7.931, 21.063], [-6.289, -5.668, 21.025], [-2.33, -3.424, 21.123], [-6.317, -1.09, 21.205], [-6.297, -10.268, 21.249], [-8.969, -5.635, 22.402], [-4.987, -3.406, 22.271], [-0.981, -1.21, 22.702], [-9.006, -10.12, 22.583], [-4.942, -8.015, 22.3], [-3.618, -5.724, 22.268], [-7.561, -3.391, 22.501], [-3.668, -1.09, 22.65], [-11.615, -10.253, 22.553], [-7.589, -7.894, 22.447]]}}, {"contact_face": "(10-11)", "contact_strains_percent": [3.1, -2.2], "area_angstrom2": 91.3, "formula": "Al24Ga24In24P52Ti58", "electron_barrier_eV": 0.97, "hole_barrier_eV": 1.26, "interface_energy_J_per_m2": 0.14, "rough_electron_barriers_at_the_semiconductors_upper_and_lower_faces_from_the_field_in_its_middle_eV": [0.86, 1.07], "k_mesh": [4, 2, 1], "largest_force_eV_per_angstrom": 0.093, "relaxation_settled": true, "thickest_mixed_layer_angstrom": 0.6, "contact_atoms": 82, "contact_atoms_over_3.6_angstrom_from_the_semiconductors": 52, "structure_from_the_learned_potential": {"lattice_angstrom": [[4.012, 5.692, 0.0], [-12.035, 5.692, 0.0], [0.293, -1.367, 38.957]], "species": ["Ti", "Ti", "Ti", "Ga", "Ga", "Ti", "Ti", "Ga", "Ti", "Ga", "Ga", "Ga", "Ti", "Ti", "Ti", "Ti", "Ti", "Ti", "Ti", "Ti", "P", "P", "P", "Ti", "Ti", "In", "P", "P", "P", "In", "In", "Al", "Al", "P", "P", "P", "Al", "Al", "In", "In", "In", "In", "P", "P", "P", "P", "Al", "P", "Al", "P", "Al", "P", "Al", "P", "In", "In", "In", "In", "P", "P", "P", "P", "Al", "P", "Al", "P", "Al", "P", "Al", "P", "In", "In", "In", "In", "P", "P", "P", "P", "Al", "P", "Al", "P", "Al", "P", "Al", "P", "In", "In", "In", "In", "P", "P", "P", "P", "Al", "P", "Al", "P", "Al", "P", "Al", "P", "P", "P", "P", "P", "In", "In", "In", "In", "Al", "Al", "Al", "Al", "P", "P", "P", "In", "P", "P", "P", "P", "Ti", "Ti", "Ti", "Ti", "Ti", "Ti", "Ti", "Ti", "Ti", "Ga", "Ga", "Ga", "Ti", "Ti", "Ga", "Ga", "Ti", "Ga", "Ti", "Ti", "Ti", "Ti", "Ti", "Ti", "Ti", "Ti", "Ti", "Ga", "Ga", "Ga", "Ti", "Ti", "Ti", "Ga", "Ga", "Ga", "Ti", "Ti", "Ti", "Ti", "Ti", "Ti", "Ti", "Ti", "Ti", "Ga", "Ga", "Ga", "Ti", "Ti", "Ti", "Ga", "Ga", "Ga", "Ti", "Ti", "Ti", "Ti", "Ti", "Ti"], "cartesian_positions_angstrom": [[-0.19, 5.671, -16.762], [-6.747, 3.584, -16.621], [-9.488, 7.442, -16.574], [0.633, 3.388, -15.901], [-8.656, 5.073, -15.714], [-11.577, 6.0, -15.526], [-2.185, 4.074, -15.422], [-2.115, 6.988, -15.356], [-4.902, 7.881, -15.309], [-7.638, 8.613, -15.228], [-4.966, 4.982, -15.117], [1.654, 6.846, -15.144], [2.488, 4.369, -14.176], [-7.12, 6.349, -13.886], [-0.311, 5.21, -13.918], [-3.115, 9.237, -13.707], [-6.123, 10.082, -13.72], [-4.363, 2.643, -13.651], [-0.184, 2.474, -13.703], [-3.055, 5.799, -12.96], [-11.923, 5.888, -12.99], [-2.166, 3.542, -12.913], [-5.306, 4.811, -12.672], [-9.885, 7.158, -12.54], [1.769, 6.706, -12.353], [-5.184, 7.912, -12.199], [-8.427, 5.149, -12.187], [1.149, 3.88, -12.165], [-0.714, 6.491, -11.89], [-8.014, 9.119, -11.534], [-2.517, 7.95, -10.879], [-4.187, 5.519, -10.28], [0.525, 5.271, -10.215], [-10.047, 7.011, -10.032], [-1.735, 1.16, -9.991], [-6.046, 6.955, -9.952], [-8.094, 5.748, -9.918], [-7.845, 11.208, -9.789], [-2.003, 8.479, -8.158], [-2.041, 2.805, -8.081], [-10.08, 8.539, -8.022], [-5.95, 8.535, -7.984], [-4.001, 4.395, -8.109], [-0.052, 4.412, -8.082], [-7.988, 4.393, -7.969], [-8.004, 9.966, -7.829], [-8.024, 5.692, -6.018], [-6.018, 6.986, -6.018], [-4.012, 5.692, -6.018], [-2.006, 6.986, -6.018], [-12.035, 5.692, -6.018], [-10.03, 6.986, -6.018], [0.0, 5.692, -6.018], [-2.006, 1.294, -6.018], [-6.018, 8.538, -4.012], [-6.018, 2.846, -4.012], [2.006, 2.846, -4.012], [-2.006, 2.846, -4.012], [-8.024, 4.398, -4.012], [-4.012, 4.398, -4.012], [-8.024, 10.09, -4.012], [0.0, 4.398, -4.012], [-8.024, 5.692, -2.006], [-6.018, 6.986, -2.006], [-4.012, 5.692, -2.006], [-2.006, 6.986, -2.006], [-12.035, 5.692, -2.006], [-10.03, 6.986, -2.006], [0.0, 5.692, -2.006], [-2.006, 1.294, -2.006], [-6.018, 8.538, 0.0], [-6.018, 2.846, 0.0], [2.006, 2.846, 0.0], [-2.006, 2.846, 0.0], [-8.024, 4.398, 0.0], [-4.012, 4.398, 0.0], [-8.024, 10.09, 0.0], [0.0, 4.398, 0.0], [-8.024, 5.692, 2.006], [-6.018, 6.986, 2.006], [-4.012, 5.692, 2.006], [-2.006, 6.986, 2.006], [-12.035, 5.692, 2.006], [-10.03, 6.986, 2.006], [0.0, 5.692, 2.006], [-2.006, 1.294, 2.006], [-6.018, 8.538, 4.012], [-6.018, 2.846, 4.012], [2.006, 2.846, 4.012], [-2.006, 2.846, 4.012], [-8.024, 4.398, 4.012], [-4.012, 4.398, 4.012], [-8.024, 10.09, 4.012], [0.0, 4.398, 4.012], [-8.024, 5.692, 6.018], [-6.018, 6.986, 6.018], [-4.012, 5.692, 6.018], [-2.006, 6.986, 6.018], [-12.035, 5.692, 6.018], [-10.03, 6.986, 6.018], [0.0, 5.692, 6.018], [-2.006, 1.294, 6.018], [-4.043, 4.184, 7.841], [-0.054, 4.317, 7.898], [-8.01, 4.288, 7.95], [-7.973, 10.273, 8.102], [-9.963, 8.652, 8.046], [-6.088, 8.551, 8.066], [-2.012, 2.653, 8.138], [-2.052, 8.348, 8.159], [-4.13, 5.41, 9.788], [-7.889, 5.749, 9.769], [-11.673, 6.152, 9.968], [-0.501, 5.089, 10.07], [-5.885, 6.901, 10.102], [-9.576, 7.292, 10.231], [-2.154, 6.76, 10.365], [-1.466, 2.556, 10.91], [1.515, 5.05, 11.198], [-4.621, 3.583, 11.524], [-8.005, 4.039, 11.492], [-7.288, 10.178, 11.672], [-2.716, 4.857, 12.112], [-5.868, 8.341, 12.119], [0.202, 7.05, 12.333], [-9.194, 8.822, 12.321], [-6.137, 5.348, 12.324], [3.206, 6.142, 12.472], [-9.398, 5.907, 12.458], [-2.501, 8.035, 12.52], [0.102, 4.13, 12.888], [0.969, 1.812, 13.849], [-4.308, 9.538, 13.957], [-1.594, 5.902, 14.035], [-1.851, 2.698, 14.061], [-4.457, 6.623, 14.088], [-7.362, 7.301, 14.111], [-4.553, 3.69, 14.126], [-7.215, 10.233, 14.166], [1.888, 5.451, 14.528], [-9.3, 8.806, 15.33], [-6.465, 5.08, 15.365], [0.132, 7.127, 15.435], [-9.417, 5.877, 15.588], [-0.088, 4.0, 15.764], [-2.731, 7.87, 15.634], [-5.61, 8.588, 15.927], [-0.267, 1.031, 15.95], [-2.917, 4.813, 15.929], [-7.499, 10.107, 16.948], [-2.14, 2.551, 17.032], [-4.78, 6.341, 16.986], [1.694, 5.257, 17.29], [-4.981, 3.399, 17.281], [-7.658, 7.154, 17.162], [-7.79, 4.218, 17.489], [-10.486, 7.999, 17.509], [-1.131, 6.132, 17.525], [-9.713, 5.685, 18.519], [-0.38, 3.818, 18.583], [-3.038, 7.614, 18.59], [-0.526, 0.838, 18.811], [-3.211, 4.648, 18.836], [-5.868, 8.424, 18.818], [-8.678, 9.248, 19.087], [0.619, 7.37, 19.141], [-6.033, 5.48, 19.106], [1.425, 5.057, 20.104], [-5.29, 3.178, 20.184], [-7.971, 6.927, 20.165], [-1.449, 5.915, 20.448], [-4.077, 9.705, 20.436], [1.268, 2.118, 20.353], [-6.908, 10.556, 20.659], [-1.617, 2.935, 20.682], [-4.258, 6.736, 20.717], [3.166, 6.319, 21.677], [-3.482, 4.447, 21.729], [-6.169, 8.24, 21.686], [0.332, 7.184, 22.144], [-6.31, 5.224, 22.077], [-9.017, 9.06, 21.93]]}, "structure_relaxed_in_r2scan": {"lattice_angstrom": [[4.012, 5.692, 0.0], [-12.035, 5.692, 0.0], [0.329, -1.359, 38.962]], "species": ["Ti", "Ti", "Ti", "Ga", "Ga", "Ti", "Ti", "Ga", "Ti", "Ga", "Ga", "Ga", "Ti", "Ti", "Ti", "Ti", "Ti", "Ti", "Ti", "Ti", "P", "P", "P", "Ti", "Ti", "In", "P", "P", "P", "In", "In", "Al", "Al", "P", "P", "P", "Al", "Al", "In", "In", "In", "In", "P", "P", "P", "P", "Al", "P", "Al", "P", "Al", "P", "Al", "P", "In", "In", "In", "In", "P", "P", "P", "P", "Al", "P", "Al", "P", "Al", "P", "Al", "P", "In", "In", "In", "In", "P", "P", "P", "P", "Al", "P", "Al", "P", "Al", "P", "Al", "P", "In", "In", "In", "In", "P", "P", "P", "P", "Al", "P", "Al", "P", "Al", "P", "Al", "P", "P", "P", "P", "P", "In", "In", "In", "In", "Al", "Al", "Al", "Al", "P", "P", "P", "In", "P", "P", "P", "P", "Ti", "Ti", "Ti", "Ti", "Ti", "Ti", "Ti", "Ti", "Ti", "Ga", "Ga", "Ga", "Ti", "Ti", "Ga", "Ga", "Ti", "Ga", "Ti", "Ti", "Ti", "Ti", "Ti", "Ti", "Ti", "Ti", "Ti", "Ga", "Ga", "Ga", "Ti", "Ti", "Ti", "Ga", "Ga", "Ga", "Ti", "Ti", "Ti", "Ti", "Ti", "Ti", "Ti", "Ti", "Ti", "Ga", "Ga", "Ga", "Ti", "Ti", "Ti", "Ga", "Ga", "Ga", "Ti", "Ti", "Ti", "Ti", "Ti", "Ti"], "cartesian_positions_angstrom": [[-0.227, 5.679, -16.738], [-6.769, 3.573, -16.615], [-9.491, 7.45, -16.563], [0.637, 3.397, -15.93], [-8.682, 5.074, -15.709], [-11.571, 6.003, -15.537], [-2.178, 4.081, -15.437], [-2.14, 6.992, -15.337], [-4.934, 7.88, -15.344], [-7.642, 8.623, -15.251], [-4.972, 5.005, -15.145], [1.652, 6.842, -15.148], [2.45, 4.335, -14.19], [-7.155, 6.353, -13.912], [-0.281, 5.224, -13.922], [-3.151, 9.222, -13.72], [-6.153, 10.055, -13.686], [-4.333, 2.642, -13.701], [-0.152, 2.502, -13.723], [-3.055, 5.791, -12.935], [-11.97, 5.867, -13.003], [-2.152, 3.538, -12.92], [-5.323, 4.794, -12.74], [-9.94, 7.138, -12.566], [1.772, 6.736, -12.376], [-5.218, 7.833, -12.263], [-8.453, 5.153, -12.175], [1.14, 3.875, -12.148], [-0.708, 6.567, -11.916], [-8.033, 9.078, -11.519], [-2.582, 7.92, -10.862], [-4.122, 5.516, -10.218], [0.525, 5.287, -10.232], [-10.002, 7.002, -10.039], [-1.725, 1.152, -9.996], [-6.016, 6.937, -9.963], [-8.054, 5.727, -9.906], [-7.83, 11.2, -9.81], [-2.002, 8.477, -8.15], [-2.025, 2.795, -8.083], [-10.072, 8.538, -8.024], [-5.951, 8.523, -7.991], [-3.995, 4.376, -8.082], [-0.048, 4.415, -8.09], [-7.989, 4.384, -7.958], [-7.995, 9.972, -7.834], [-8.024, 5.692, -6.018], [-6.018, 6.986, -6.018], [-4.012, 5.692, -6.018], [-2.006, 6.986, -6.018], [-12.035, 5.692, -6.018], [-10.03, 6.986, -6.018], [0.0, 5.692, -6.018], [-2.006, 1.294, -6.018], [-6.018, 8.538, -4.012], [-6.018, 2.846, -4.012], [2.006, 2.846, -4.012], [-2.006, 2.846, -4.012], [-8.024, 4.398, -4.012], [-4.012, 4.398, -4.012], [-8.024, 10.09, -4.012], [0.0, 4.398, -4.012], [-8.024, 5.692, -2.006], [-6.018, 6.986, -2.006], [-4.012, 5.692, -2.006], [-2.006, 6.986, -2.006], [-12.035, 5.692, -2.006], [-10.03, 6.986, -2.006], [0.0, 5.692, -2.006], [-2.006, 1.294, -2.006], [-6.018, 8.538, 0.0], [-6.018, 2.846, 0.0], [2.006, 2.846, 0.0], [-2.006, 2.846, 0.0], [-8.024, 4.398, 0.0], [-4.012, 4.398, 0.0], [-8.024, 10.09, 0.0], [0.0, 4.398, 0.0], [-8.024, 5.692, 2.006], [-6.018, 6.986, 2.006], [-4.012, 5.692, 2.006], [-2.006, 6.986, 2.006], [-12.035, 5.692, 2.006], [-10.03, 6.986, 2.006], [0.0, 5.692, 2.006], [-2.006, 1.294, 2.006], [-6.018, 8.538, 4.012], [-6.018, 2.846, 4.012], [2.006, 2.846, 4.012], [-2.006, 2.846, 4.012], [-8.024, 4.398, 4.012], [-4.012, 4.398, 4.012], [-8.024, 10.09, 4.012], [0.0, 4.398, 4.012], [-8.024, 5.692, 6.018], [-6.018, 6.986, 6.018], [-4.012, 5.692, 6.018], [-2.006, 6.986, 6.018], [-12.035, 5.692, 6.018], [-10.03, 6.986, 6.018], [0.0, 5.692, 6.018], [-2.006, 1.294, 6.018], [-4.068, 4.233, 7.875], [-0.053, 4.32, 7.904], [-8.009, 4.303, 7.959], [-7.972, 10.263, 8.099], [-9.962, 8.644, 8.041], [-6.079, 8.554, 8.055], [-2.046, 2.686, 8.114], [-2.052, 8.352, 8.158], [-4.143, 5.445, 9.848], [-7.92, 5.745, 9.8], [-11.701, 6.13, 9.97], [-0.469, 5.063, 10.088], [-5.921, 6.915, 10.101], [-9.608, 7.293, 10.243], [-2.082, 6.781, 10.336], [-1.494, 2.508, 10.828], [1.531, 5.112, 11.241], [-4.626, 3.613, 11.589], [-8.013, 4.045, 11.551], [-7.276, 10.191, 11.707], [-2.642, 4.885, 12.032], [-5.881, 8.329, 12.144], [0.147, 7.034, 12.317], [-9.182, 8.85, 12.372], [-6.151, 5.369, 12.369], [3.239, 6.199, 12.481], [-9.395, 5.927, 12.459], [-2.512, 8.021, 12.534], [0.043, 4.072, 12.821], [0.971, 1.826, 13.881], [-4.338, 9.556, 13.996], [-1.606, 5.848, 14.05], [-1.82, 2.75, 14.114], [-4.453, 6.618, 14.143], [-7.391, 7.307, 14.112], [-4.551, 3.686, 14.162], [-7.225, 10.249, 14.216], [1.901, 5.406, 14.521], [-9.261, 8.806, 15.376], [-6.464, 5.103, 15.369], [0.156, 7.104, 15.424], [-9.437, 5.911, 15.602], [-0.088, 3.96, 15.76], [-2.713, 7.878, 15.605], [-5.61, 8.589, 15.962], [-0.266, 1.018, 15.971], [-2.899, 4.826, 15.982], [-7.489, 10.106, 16.983], [-2.136, 2.539, 17.034], [-4.78, 6.34, 16.995], [1.7, 5.242, 17.293], [-4.968, 3.397, 17.277], [-7.648, 7.158, 17.188], [-7.78, 4.217, 17.495], [-10.486, 8.0, 17.525], [-1.108, 6.139, 17.53], [-9.696, 5.692, 18.514], [-0.371, 3.833, 18.575], [-3.026, 7.606, 18.572], [-0.51, 0.847, 18.83], [-3.187, 4.64, 18.856], [-5.847, 8.427, 18.837], [-8.674, 9.258, 19.108], [0.629, 7.379, 19.152], [-6.027, 5.487, 19.112], [1.432, 5.064, 20.122], [-5.294, 3.18, 20.18], [-7.966, 6.931, 20.164], [-1.45, 5.918, 20.444], [-4.059, 9.709, 20.418], [1.274, 2.131, 20.325], [-6.887, 10.577, 20.658], [-1.594, 2.937, 20.68], [-4.238, 6.739, 20.712], [3.188, 6.326, 21.692], [-3.473, 4.434, 21.71], [-6.15, 8.253, 21.669], [0.354, 7.188, 22.134], [-6.31, 5.253, 22.05], [-8.986, 9.078, 21.937]]}}], "notes_on_the_results": {"notes": ["in cells 1 and 2 the two interfaces together are rich in the semiconductor's anions, as the search could choose among a face's endings and add atoms; a real contact with fewer to draw on could have another barrier", "in 1 of its 2 cells the two crystals have mixed, so the interface isn't abrupt: the barrier there is that of the mixed layer found, and not of the contact's own crystal and face, and the interface energy includes the heat of that reaction, as far as this thin cell and short search let it go", "the search could add or remove atoms at the chemical potentials given, as if from a reservoir, and the interface energy includes what that gained; had the two crystals been their only source, with pure elements left over or the alloy's proportions shifted, the same cells would give 0.48 J/m², or less if those elements reacted in turn"]}, "run_times": ["structure search with the learned potential PET-MAD, 3 runs (181 to 183 atoms): 854 to 1,049 s each on 16 vCPUs (AMD EPYC).", "r²SCAN relaxation in our DFT code, 2 runs (182 to 183 atoms): 211 to 252 s each on 16 vCPUs (AMD EPYC, Intel Xeon).", "r²SCAN single point in our DFT code (183 atoms): 1,252 s on 16 vCPUs (AMD EPYC).", "r²SCAN single point in our DFT code (182 atoms): 168 s on 16 vCPUs (AMD EPYC)."]}